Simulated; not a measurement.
{"formula": "Ti2W4Al3C3", "space_group": "C2/c", "property": "electric field gradients and quadrupole couplings", "method": {"name": "r²SCAN", "program": "dft", "known_error": "In our tests on 74 crystals, 83 quadrupole couplings of various elements lay typically 10% from the measured ones, and within 25% four times in five, though small ones can be far off."}, "notes": ["The gradients are for atoms at rest. Vzz is the tensor's principal value of largest size. A coupling is the size of eQVzz/h, for the isotope's tabulated quadrupole moment Q (Stone, IAEA, INDC(NDS)-0833, 2021). A site's number counts its element's sites in the structure's order.", "Spin–orbit coupling is left out, which can move the gradients at and beside W. In our tests it moved some heavy elements' by next to nothing, and Bi's in Bi₂Se₃ by over half.", "We haven't compared a gradient at W1 and W2 with measurement, so the known error doesn't cover it."], "structure": {"cell": {"a": 8.991, "b": 5.2, "c": 13.917, "beta": 102.45}, "sites": [["Ti", "8f", 0.053, 0.0834, 0.908], ["W", "8f", 0.1117, 0.4158, 0.0871], ["W", "8f", 0.2218, 0.4171, 0.4129], ["Al", "4e", 0, 0.5654, 0.25], ["Al", "8f", 0.1756, 0.092, 0.2501], ["C", "4c", 0.25, 0.25, 0], ["C", "8f", 0.082, 0.2455, 0.5]], "relaxed_in": "r²SCAN", "starting_structure": "a calculated one from the Open Quantum Materials Database"}, "values": {"sites": {"Ti": {"Vzz_1e21_V_per_m2": 2.24, "asymmetry": 0.35, "isotope": "49Ti", "quadrupole_coupling_size_MHz": 13.4, "highest_NQR_line_MHz": 2.83}, "W1": {"Vzz_1e21_V_per_m2": 6.07, "asymmetry": 0.33}, "W2": {"Vzz_1e21_V_per_m2": 5.86, "asymmetry": 0.44}, "Al1": {"Vzz_1e21_V_per_m2": -3.87, "asymmetry": 0.22, "Vzz_axis": "at 37° to its shortest bond (to W)", "isotope": "27Al", "quadrupole_coupling_size_MHz": 13.7, "highest_NQR_line_MHz": 4.08}, "Al2": {"Vzz_1e21_V_per_m2": -3.84, "asymmetry": 0.21, "Vzz_axis": "at 37° to its shortest bond (to W)", "isotope": "27Al", "quadrupole_coupling_size_MHz": 13.6, "highest_NQR_line_MHz": 4.05}, "C1": {"Vzz_1e21_V_per_m2": 0.15, "asymmetry": 0.1}, "C2": {"Vzz_1e21_V_per_m2": 0.31, "asymmetry": 0.74}}}, "ground_state": {"method": "r²SCAN", "program": "dft", "energy_above_hull_meV_per_atom": 90, "magnetic_order": "none"}, "notes_on_the_results": {"notes": ["By Löwdin's projections, Al1's p orbital along the axis of Vzz holds 0.98 electrons, and the two across it 0.69 each on average; Al2's p orbital along the axis of Vzz holds 0.98 electrons, and the two across it 0.69 each on average. These counts move charge from anions to cations, so they compare only between sites with like neighbours, and to about 0.03 electron. In our tests such counts followed large changes of a gradient, but not always those of about 10%.", "At Ti, W1, W2, C1 and C2, a coarser mesh of k-points may change the gradient by up to a quarter, or by 0.04 × 10²¹ V/m² where it is small."]}, "run_times": {"this_property": ["r²SCAN single point with electric field gradients, 2 runs (24 atoms): 21 s (300 k-points) and 45 s (576 k-points) on 16 vCPUs (Intel Xeon).", "r²SCAN single point (24 atoms, 300 k-points): 34 s on 16 vCPUs (Intel Xeon).", "Together these used 27 vCPU-minutes."]}}